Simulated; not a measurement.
{"formula": "LaRu2Sn2", "space_group": "I4/mmm", "property": "electric field gradients and quadrupole couplings", "method": {"name": "r²SCAN", "program": "dft", "known_error": "In our tests on 74 crystals, 83 quadrupole couplings of various elements lay typically 10% from the measured ones, and within 25% four times in five, though small ones can be far off."}, "notes": ["The gradients are for atoms at rest. Vzz is the tensor's principal value of largest size. A coupling is the size of eQVzz/h, for the isotope's tabulated quadrupole moment Q (Stone, IAEA, INDC(NDS)-0833, 2021).", "Spin–orbit coupling is left out, which can move the gradients at and beside Sn. In our tests it moved some heavy elements' by next to nothing, and Bi's in Bi₂Se₃ by over half."], "caution": "Some of these results are doubtful; see the notes after them.", "structure": {"cell": {"a": 4.568, "c": 10.695}, "sites": [["La", "2a", 0, 0, 0], ["Ru", "4d", 0, 0.5, 0.25], ["Sn", "4e", 0, 0, 0.3638]], "relaxed_in": "r²SCAN", "starting_structure": "a calculated one from the Alexandria database"}, "values": {"sites": {"La": {"Vzz_1e21_V_per_m2": -15.3, "asymmetry": 0.0, "Vzz_axis": "along c (towards a neighbouring Sn)", "isotope": "139La", "quadrupole_coupling_size_MHz": 76.1, "highest_NQR_line_MHz": 16.3}, "Ru": {"Vzz_1e21_V_per_m2": 1.6, "asymmetry": 0.0, "isotope": "101Ru", "quadrupole_coupling_size_MHz": 17.8, "highest_NQR_line_MHz": 5.34}, "Sn": {"Vzz_1e21_V_per_m2": 12.0, "asymmetry": 0.0}}}, "ground_state": {"method": "r²SCAN", "program": "dft", "energy_above_hull_meV_per_atom": 65, "magnetic_order": "none"}, "notes_on_the_results": {"notes": ["At Ru and Sn, a coarser mesh of k-points may change the gradient by up to a quarter, or by 0.04 × 10²¹ V/m² where it is small."]}, "run_times": {"this_property": ["r²SCAN single point with electric field gradients (5 atoms, 3,888 k-points): 17 s on 16 vCPUs (Intel Xeon).", "r²SCAN single point with electric field gradients (5 atoms, 1,600 k-points): 24 s on 4 vCPUs (Intel Xeon).", "Together these used 6.1 vCPU-minutes."]}}